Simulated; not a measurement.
{"formula": "RbAg3TeSe", "space_group": "C2/m", "property": "electric field gradients and quadrupole couplings", "method": {"name": "r²SCAN+rVV10", "program": "dft", "known_error": "In our tests on 74 crystals, 83 quadrupole couplings of various elements lay typically 10% from the measured ones, and within 25% four times in five, though small ones can be far off."}, "notes": ["The gradients are for atoms at rest. Vzz is the tensor's principal value of largest size. A coupling is the size of eQVzz/h, for the isotope's tabulated quadrupole moment Q (Stone, IAEA, INDC(NDS)-0833, 2021). A site's number counts its element's sites in the structure's order.", "Spin–orbit coupling is left out, which can move the gradients at and beside Te. In our tests it moved some heavy elements' by next to nothing, and Bi's in Bi₂Se₃ by over half.", "The remaining notes are on the crystal's structure and ground state.", "r²SCAN+rVV10 puts Cu's and Ag's filled d levels too high, so such a compound's gap is typically 0.6 to 1.1 eV too narrow, and can close."], "values": {"sites": {"Rb": {"Vzz_1e21_V_per_m2": -1.98, "asymmetry": 0.36, "Vzz_axis": "at 43° to its shortest bond (to Se)", "isotope": "87Rb", "quadrupole_coupling_size_MHz": 6.4, "highest_NQR_line_MHz": 3.26}, "Ag1": {"Vzz_1e21_V_per_m2": 12.5, "asymmetry": 0.13}, "Ag2": {"Vzz_1e21_V_per_m2": -9.62, "asymmetry": 0.51}, "Ag3": {"Vzz_1e21_V_per_m2": 6.1, "asymmetry": 0.53}, "Te": {"Vzz_1e21_V_per_m2": 15.9, "asymmetry": 0.46}, "Se": {"Vzz_1e21_V_per_m2": 5.59, "asymmetry": 0.1}}}, "structure": {"cell": {"a": 16.809, "b": 4.524, "c": 9.07, "beta": 113.19}, "sites": [["Rb", "4i", 0.1456, 0, 0.0532], ["Ag", "4i", 0.0673, 0, 0.4158], ["Ag", "4i", 0.3068, 0, 0.5649], ["Ag", "4i", 0.4064, 0, 0.3739], ["Te", "4i", 0.482, 0, 0.7804], ["Se", "4i", 0.1999, 0, 0.7063]], "relaxed_in": "r²SCAN+rVV10", "starting_structure": "a calculated one, made by putting other elements into a structure from the Materials Project or the Crystallography Open Database and relaxing it with the learned potential PET-OMat"}, "ground_state": {"method": "r²SCAN+rVV10", "program": "dft", "energy_above_hull_meV_per_atom": 32, "magnetic_order": "none"}, "notes_on_the_results": {"notes": ["The remaining notes are on the crystal's structure and ground state.", "The crystal lies 32 meV per atom above another structure of this formula, one from our own calculations in space group C2/m too but with its atoms arranged differently."]}, "run_times": {"this_property": ["r²SCAN+rVV10 single point with electric field gradients (12 atoms, 135 k-points): 11 s on 16 vCPUs (Intel Xeon)."]}}